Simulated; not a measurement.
{"formula": "Fr3Cu3As2", "space_group": "R-3m", "property": "refractive index and optical absorption", "method": {"name": "r²SCAN+rVV10 by independent particles, moved to HSE06's gap, without excitons, local fields, phonons or spin–orbit coupling", "program": "dft", "known_error": "In our tests on 54 crystals with direct gaps over 1.2 eV, it missed the refractive index measured below the gap by 3% on average, while Abbe numbers were about a quarter too high, and absorption near the edge was often only half the measured."}, "notes": ["The onsets share the error of HSE06's gap. In our tests on 80 compounds of Cu or Ag, HSE06 missed the measured gap by 0.35 eV on average, and was usually too narrow.", "Coordinates of k are in the reciprocal axes of the conventional cell.", "The remaining notes are on the crystal's structure and ground state.", "Nearly all the compounds of Fr from which the hull is built are copies of like elements' compounds, so a missing competing phase is likelier than usual.", "The gap in r²SCAN+rVV10 is typically 20 to 30% too narrow, by our tests."], "caution": "Some of these results are doubtful; see the notes after them.", "values": {"refractive_index_at_long_wavelengths": 2.62, "electronic_permittivity": 6.85, "refractive_index_at_589_nm": 3.08, "refractive_index_at_589_nm_by_polarisation": {"across c": 3.15, "along c": 2.94}, "birefringence_at_long_wavelengths": 0.095, "birefringence_at_589_nm": 0.205, "abbe_number": null, "onset_of_direct_absorption_at_1_per_μm_eV": 1.94, "onset_above_band_gap_eV": 0.03, "onset_of_direct_absorption_at_10_per_μm_eV": 2.52, "direct_absorption_at_589_nm_per_μm": 2.0, "efficiency_of_an_ideal_solar_cell_0.5_μm_thick_by_direct_absorption_percent": 22.3}, "structure": {"cell": {"a": 6.373, "c": 21.137}, "sites": [["Fr", "3a", 0, 0, 0], ["Fr", "6c", 0, 0, 0.4093], ["Cu", "9d", 0.5, 0, 0.5], ["As", "6c", 0, 0, 0.2338]], "relaxed_in": "r²SCAN+rVV10", "starting_structure": "a guess, made by putting other elements into another crystal's structure, with its cell estimated from like compounds, by learned potentials and a fit to DFT's volumes"}, "ground_state": {"method": "r²SCAN+rVV10", "program": "dft", "energy_above_hull_meV_per_atom": 17, "magnetic_order": "none"}, "notes_on_the_results": {"notes": ["Every transition is moved up by 0.47 eV, which makes the least direct gap 1.91 eV, as in HSE06. That is also its band gap.", "The transition across r²SCAN+rVV10's least direct gap, at the zone-boundary point k = (0, 0.5, 1), is weak: its Kane energy 2|p|²/m is 0.80 eV, as a mean over polarisations (0.69 across c and 1.0 along c). The first transition at that point whose mean Kane energy is 1 eV or more lies 0.66 eV higher.", "The polarisations' onsets lie close together: their spread, from where one reaches 1 per μm to where all do, is 0.02 eV.", "Up to 9 eV, the mean ε₂, smoothed by 0.1 eV, has peaks of 9.5 at 4.2 eV and 5.6 at 5.9 eV.", "Light of 589 nm lies above the direct gap, so the index there is the real part of a complex one, which we haven't tested and which can change fast with the wavelength. The mean index rises by 0.6078 from 656 to 486 nm, for an Abbe number of 3.4, which doesn't count, since the crystal absorbs at or near those wavelengths.", "Sunlight (AM1.5G) offers 16.8 mA/cm² above the band gap of 1.91 eV, of which a film 500 nm thick on a mirror, with no reflection at its front, absorbs 15.1. With only the radiative loss of a perfect absorber with that gap, a film's efficiency would be 22.3%."]}, "run_times": {"this_property": ["HSE06 single point with band energies (8 atoms, 108 k-points, bands at 3 k-points): 20 s on 32 vCPUs (AMD EPYC).", "r²SCAN+rVV10 single point with independent-particle optics, 2 runs (8 atoms, 108 k-points): 30 s (1 k-point for the optics, 14 empty bands) and 8.9 min (44 empty bands, k·p interpolation between the k-points) on 4 vCPUs (Intel Xeon).", "Together these used 48 vCPU-minutes."]}}